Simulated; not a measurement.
{"material": "amorphous Er₀.₈Ba₀.₂O₀.₈₅N₀.₃₇ on GaN", "family": "amorphous insulators on GaN and silicon carbide", "design": {"channel": "GaN", "host": "Er", "guest": "Ba", "share": 0.2, "nitrogen": 0.3}, "what": "one periodic stack of partly crystallised Er₀.₈Ba₀.₂O₀.₈₅N₀.₃₇ and GaN(0001), with two interfaces", "formula": "Ba9Er37Ga120H18N139O45", "method": "Quenched from the melt with the learned potential PET-MAD, and partly relaxed in r²SCAN (our DFT code) with the channel's inner planes held. The barriers use this stack's line-up, HSE06 edges for the channel, and dielectric-dependent PBE0 edges for the vibrating glass. The channel is two mirrored halves, whose backs are capped with hydrogen and face each other across a gap.", "check_against_measurements": {"summary": "Barriers for holes were compared with 18 photoemission values from three groups, mostly of simple oxides on GaN. A change of insulator within one group's values was 0.63 eV off, against 1.03 eV for predicting no change, but among the metal oxides alone it was hardly better than predicting no change. Barriers for electrons failed the same check (1.6 eV off, no better than no change), and oxynitrides, the interface's own dipole and the other properties are unchecked.", "properties": {"barrier for holes": {"bar": "missed, with an error in a change of 0.63 eV, where 0.5 was allowed and predicting no change gives 1.03", "least_change_taken_as_resolved": "0.65 eV"}}, "failed": {"barrier for electrons": "an error in a change of 1.63 eV, against a bar of 0.50 and 1.60 for predicting no change"}}, "known_limit": "Against 12 measured cases on GaN and SiC, ten of this method's conduction edges were within about 0.8 eV, as often high as low. MgO's was about 3 eV too low, and that of an oxide of Al and Ti 1.5 eV too high. So a change in the barrier for electrons between insulators was no better than predicting none. Where our DFT code holds a lanthanide's 4f shell in the core, it uses pslibrary's PAW files with an added f projector. That projector was set by agreement with VASP, so a repeat in VASP isn't wholly independent.", "caveats": ["The learned potential treated Er as Y. DFT has Er with its 4f shell in the core, so the edges leave out any 4f levels.", "By our own rule, a cell is partly crystallised if its cations' strongest Bragg peak is over half a perfect crystal's. Glassy ones have 0.15 to 0.4 of it, and some lie between.", "The hybrid's gaps of these glasses can miss those of real films by about 2 eV either way. Silica's is 9.9 eV against a measured 8.9 (Afanas'ev and Stesmans, 2000), and MgO's barriers on GaN are 2.3 eV for holes and 0.1 for electrons, against a measured 1.2 and 2.8 (Supardan and colleagues, 2019)."], "quench_ps": 13.8, "partly_crystallised": true, "strongest_bragg_peak_of_the_cations": 0.612, "barriers_ev": {"electrons": 0.413, "holes": -0.249}, "r2scan_gap_at_one_k_point_ev": 0.317, "largest_force_left_ev_angstrom": 0.294, "structure_from_learned_potential": {"lattice_angstrom": [[9.567, 5.524, 0.0], [-9.567, 5.524, 0.0], [0.0, 0.0, 48.544]], "sites_fractional": [["Ga", 0.9964, 0.4957, 0.5798], ["Ga", 0.1787, 0.8606, 0.5792], ["Ga", 0.9959, 0.0048, 0.5794], ["Ga", 0.1752, 0.3348, 0.5795], ["Ga", 0.3279, 0.678, 0.5798], ["Ga", 0.3223, 0.1439, 0.5792], ["Ga", 0.4984, 0.5007, 0.5677], ["Ga", 0.6603, 0.8252, 0.579], ["Ga", 0.5141, 0.0057, 0.5805], ["Ga", 0.6639, 0.3377, 0.5786], ["Ga", 0.8432, 0.6699, 0.5782], ["Ga", 0.8305, 0.1664, 0.5694], ["N", 0.1588, 0.6728, 0.5669], ["N", 0.3505, 0.0014, 0.5624], ["N", 0.1664, 0.1659, 0.5653], ["N", 0.3326, 0.509, 0.5652], ["N", 0.4996, 0.8317, 0.5652], ["N", 0.4887, 0.3258, 0.5655], ["N", 0.672, 0.665, 0.564], ["N", 0.8257, 0.9948, 0.5645], ["N", 0.6696, 0.1769, 0.5633], ["N", 0.8335, 0.4995, 0.565], ["N", 0.0033, 0.8427, 0.5652], ["N", 0.006, 0.3326, 0.5651], ["Ga", 0.1654, 0.6685, 0.5257], ["Ga", 0.3352, 0.9994, 0.5237], ["Ga", 0.1668, 0.1663, 0.525], ["Ga", 0.33, 0.5016, 0.5238], ["Ga", 0.4995, 0.8336, 0.5252], ["Ga", 0.4983, 0.3286, 0.5239], ["Ga", 0.6706, 0.6696, 0.5234], ["Ga", 0.8328, 0.9972, 0.5237], ["Ga", 0.6638, 0.1668, 0.5234], ["Ga", 0.8336, 0.4998, 0.5248], ["Ga", 0.0015, 0.8349, 0.5249], ["Ga", 0.0028, 0.3356, 0.524], ["N", 0.0, 0.5, 0.5113], ["N", 0.1667, 0.8333, 0.5113], ["N", 0.0, 0.0, 0.5113], ["N", 0.1667, 0.3333, 0.5113], ["N", 0.3333, 0.6667, 0.5113], ["N", 0.3333, 0.1667, 0.5113], ["N", 0.5, 0.5, 0.5113], ["N", 0.6667, 0.8333, 0.5113], ["N", 0.5, 0.0, 0.5113], ["N", 0.6667, 0.3333, 0.5113], ["N", 0.8333, 0.6667, 0.5113], ["N", 0.8333, 0.1667, 0.5113], ["Ga", 0.0, 0.5, 0.471], ["Ga", 0.1667, 0.8333, 0.471], ["Ga", 0.0, 0.0, 0.471], ["Ga", 0.1667, 0.3333, 0.471], ["Ga", 0.3333, 0.6667, 0.471], ["Ga", 0.3333, 0.1667, 0.471], ["Ga", 0.5, 0.5, 0.471], ["Ga", 0.6667, 0.8333, 0.471], ["Ga", 0.5, 0.0, 0.471], ["Ga", 0.6667, 0.3333, 0.471], ["Ga", 0.8333, 0.6667, 0.471], ["Ga", 0.8333, 0.1667, 0.471], ["N", 0.1667, 0.6667, 0.4578], ["N", 0.3333, 1.0, 0.4578], ["N", 0.1667, 0.1667, 0.4578], ["N", 0.3333, 0.5, 0.4578], ["N", 0.5, 0.8333, 0.4578], ["N", 0.5, 0.3333, 0.4578], ["N", 0.6667, 0.6667, 0.4578], ["N", 0.8333, 1.0, 0.4578], ["N", 0.6667, 0.1667, 0.4578], ["N", 0.8333, 0.5, 0.4578], ["N", 0.0, 0.8333, 0.4578], ["N", 1.0, 0.3333, 0.4578], ["Ga", 0.1667, 0.6667, 0.4175], ["Ga", 0.3333, 1.0, 0.4175], ["Ga", 0.1667, 0.1667, 0.4175], ["Ga", 0.3333, 0.5, 0.4175], ["Ga", 0.5, 0.8333, 0.4175], ["Ga", 0.5, 0.3333, 0.4175], ["Ga", 0.6667, 0.6667, 0.4175], ["Ga", 0.8333, 1.0, 0.4175], ["Ga", 0.6667, 0.1667, 0.4175], ["Ga", 0.8333, 0.5, 0.4175], ["Ga", 0.0, 0.8333, 0.4175], ["Ga", 1.0, 0.3333, 0.4175], ["N", 0.0, 0.5, 0.4043], ["N", 0.1667, 0.8333, 0.4043], ["N", 0.0, 0.0, 0.4043], ["N", 0.1667, 0.3333, 0.4043], ["N", 0.3333, 0.6667, 0.4043], ["N", 0.3333, 0.1667, 0.4043], ["N", 0.5, 0.5, 0.4043], ["N", 0.6667, 0.8333, 0.4043], ["N", 0.5, 0.0, 0.4043], ["N", 0.6667, 0.3333, 0.4043], ["N", 0.8333, 0.6667, 0.4043], ["N", 0.8333, 0.1667, 0.4043], ["Ga", 0.0, 0.5, 0.364], ["Ga", 0.1667, 0.8333, 0.364], ["Ga", 0.0, 0.0, 0.364], ["Ga", 0.1667, 0.3333, 0.364], ["Ga", 0.3333, 0.6667, 0.364], ["Ga", 0.3333, 0.1667, 0.364], ["Ga", 0.5, 0.5, 0.364], ["Ga", 0.6667, 0.8333, 0.364], ["Ga", 0.5, 0.0, 0.364], ["Ga", 0.6667, 0.3333, 0.364], ["Ga", 0.8333, 0.6667, 0.364], ["Ga", 0.8333, 0.1667, 0.364], ["N", 0.1667, 0.6667, 0.3508], ["N", 0.3333, 1.0, 0.3508], ["N", 0.1667, 0.1667, 0.3508], ["N", 0.3333, 0.5, 0.3508], ["N", 0.5, 0.8333, 0.3508], ["N", 0.5, 0.3333, 0.3508], ["N", 0.6667, 0.6667, 0.3508], ["N", 0.8333, 1.0, 0.3508], ["N", 0.6667, 0.1667, 0.3508], ["N", 0.8333, 0.5, 0.3508], ["N", 0.0, 0.8333, 0.3508], ["N", 1.0, 0.3333, 0.3508], ["H", 0.3333, 1.0, 0.3298], ["H", 0.1667, 0.1667, 0.3298], ["H", 0.3333, 0.5, 0.3298], ["H", 0.5, 0.8333, 0.3298], ["H", 0.6667, 0.6667, 0.3298], ["H", 0.6667, 0.1667, 0.3298], ["H", 0.8333, 0.5, 0.3298], ["H", 0.0, 0.8333, 0.3298], ["H", 1.0, 0.3333, 0.3298], ["Ga", 0.9934, 0.4895, 0.0001], ["Ga", 0.1938, 0.8266, 0.9987], ["Ga", 0.9954, 0.0204, 0.0011], ["Ga", 0.1854, 0.3463, 0.9983], ["Ga", 0.3285, 0.6819, 0.9998], ["Ga", 0.324, 0.1498, 0.0028], ["Ga", 0.4908, 0.5016, 0.0009], ["Ga", 0.6551, 0.8223, 0.9972], ["Ga", 0.5239, 0.014, 0.9963], ["Ga", 0.6606, 0.3469, 0.0004], ["Ga", 0.8523, 0.6794, 0.9998], ["Ga", 0.8288, 0.1708, 0.0065], ["N", 0.1533, 0.6546, 0.0153], ["N", 0.3471, 0.9972, 0.0132], ["N", 0.1694, 0.1742, 0.0132], ["N", 0.3339, 0.5151, 0.014], ["N", 0.5033, 0.8402, 0.0128], ["N", 0.487, 0.3294, 0.013], ["N", 0.6723, 0.6638, 0.0113], ["N", 0.8211, 0.997, 0.013], ["N", 0.6704, 0.1842, 0.0144], ["N", 0.835, 0.5051, 0.0125], ["N", 0.0198, 0.8535, 0.0092], ["N", 0.007, 0.3296, 0.0121], ["Ga", 0.1656, 0.6652, 0.0546], ["Ga", 0.3355, 0.9987, 0.0537], ["Ga", 0.1675, 0.1686, 0.0541], ["Ga", 0.3332, 0.5024, 0.054], ["Ga", 0.5005, 0.8344, 0.053], ["Ga", 0.4986, 0.3331, 0.0539], ["Ga", 0.6673, 0.6665, 0.053], ["Ga", 0.8308, 0.9976, 0.0544], ["Ga", 0.6644, 0.1676, 0.0546], ["Ga", 0.8338, 0.5005, 0.0536], ["Ga", 0.0039, 0.8361, 0.0529], ["Ga", 0.0029, 0.3349, 0.0542], ["N", 0.0, 0.5, 0.0667], ["N", 0.1667, 0.8333, 0.0667], ["N", 0.0, 0.0, 0.0667], ["N", 0.1667, 0.3333, 0.0667], ["N", 0.3333, 0.6667, 0.0667], ["N", 0.3333, 0.1667, 0.0667], ["N", 0.5, 0.5, 0.0667], ["N", 0.6667, 0.8333, 0.0667], ["N", 0.5, 0.0, 0.0667], ["N", 0.6667, 0.3333, 0.0667], ["N", 0.8333, 0.6667, 0.0667], ["N", 0.8333, 0.1667, 0.0667], ["Ga", 0.0, 0.5, 0.107], ["Ga", 0.1667, 0.8333, 0.107], ["Ga", 0.0, 0.0, 0.107], ["Ga", 0.1667, 0.3333, 0.107], ["Ga", 0.3333, 0.6667, 0.107], ["Ga", 0.3333, 0.1667, 0.107], ["Ga", 0.5, 0.5, 0.107], ["Ga", 0.6667, 0.8333, 0.107], ["Ga", 0.5, 0.0, 0.107], ["Ga", 0.6667, 0.3333, 0.107], ["Ga", 0.8333, 0.6667, 0.107], ["Ga", 0.8333, 0.1667, 0.107], ["N", 0.1667, 0.6667, 0.1202], ["N", 0.3333, 1.0, 0.1202], ["N", 0.1667, 0.1667, 0.1202], ["N", 0.3333, 0.5, 0.1202], ["N", 0.5, 0.8333, 0.1202], ["N", 0.5, 0.3333, 0.1202], ["N", 0.6667, 0.6667, 0.1202], ["N", 0.8333, 1.0, 0.1202], ["N", 0.6667, 0.1667, 0.1202], ["N", 0.8333, 0.5, 0.1202], ["N", 0.0, 0.8333, 0.1202], ["N", 1.0, 0.3333, 0.1202], ["Ga", 0.1667, 0.6667, 0.1605], ["Ga", 0.3333, 1.0, 0.1605], ["Ga", 0.1667, 0.1667, 0.1605], ["Ga", 0.3333, 0.5, 0.1605], ["Ga", 0.5, 0.8333, 0.1605], ["Ga", 0.5, 0.3333, 0.1605], ["Ga", 0.6667, 0.6667, 0.1605], ["Ga", 0.8333, 1.0, 0.1605], ["Ga", 0.6667, 0.1667, 0.1605], ["Ga", 0.8333, 0.5, 0.1605], ["Ga", 0.0, 0.8333, 0.1605], ["Ga", 1.0, 0.3333, 0.1605], ["N", 0.0, 0.5, 0.1737], ["N", 0.1667, 0.8333, 0.1737], ["N", 0.0, 0.0, 0.1737], ["N", 0.1667, 0.3333, 0.1737], ["N", 0.3333, 0.6667, 0.1737], ["N", 0.3333, 0.1667, 0.1737], ["N", 0.5, 0.5, 0.1737], ["N", 0.6667, 0.8333, 0.1737], ["N", 0.5, 0.0, 0.1737], ["N", 0.6667, 0.3333, 0.1737], ["N", 0.8333, 0.6667, 0.1737], ["N", 0.8333, 0.1667, 0.1737], ["Ga", 0.0, 0.5, 0.214], ["Ga", 0.1667, 0.8333, 0.214], ["Ga", 0.0, 0.0, 0.214], ["Ga", 0.1667, 0.3333, 0.214], ["Ga", 0.3333, 0.6667, 0.214], ["Ga", 0.3333, 0.1667, 0.214], ["Ga", 0.5, 0.5, 0.214], ["Ga", 0.6667, 0.8333, 0.214], ["Ga", 0.5, 0.0, 0.214], ["Ga", 0.6667, 0.3333, 0.214], ["Ga", 0.8333, 0.6667, 0.214], ["Ga", 0.8333, 0.1667, 0.214], ["N", 0.1667, 0.6667, 0.2272], ["N", 0.3333, 1.0, 0.2272], ["N", 0.1667, 0.1667, 0.2272], ["N", 0.3333, 0.5, 0.2272], ["N", 0.5, 0.8333, 0.2272], ["N", 0.5, 0.3333, 0.2272], ["N", 0.6667, 0.6667, 0.2272], ["N", 0.8333, 1.0, 0.2272], ["N", 0.6667, 0.1667, 0.2272], ["N", 0.8333, 0.5, 0.2272], ["N", 0.0, 0.8333, 0.2272], ["N", 1.0, 0.3333, 0.2272], ["H", 0.3333, 1.0, 0.2482], ["H", 0.1667, 0.1667, 0.2482], ["H", 0.3333, 0.5, 0.2482], ["H", 0.5, 0.8333, 0.2482], ["H", 0.6667, 0.6667, 0.2482], ["H", 0.6667, 0.1667, 0.2482], ["H", 0.8333, 0.5, 0.2482], ["H", 0.0, 0.8333, 0.2482], ["H", 1.0, 0.3333, 0.2482], ["Er", 0.6206, 0.3375, 0.7142], ["Er", 0.177, 0.4037, 0.8377], ["O", 0.3052, 0.6978, 0.6177], ["O", 0.7988, 0.1895, 0.7129], ["N", 0.6394, 0.794, 0.9583], ["N", 0.3667, 0.2267, 0.6659], ["O", 0.9381, 0.6394, 0.7868], ["O", 0.7574, 0.639, 0.6685], ["Er", 0.2948, 0.3922, 0.6993], ["Er", 0.6005, 0.0134, 0.7013], ["N", 0.8157, 0.7807, 0.7279], ["Er", 0.8929, 0.1393, 0.873], ["O", 0.2781, 0.9181, 0.8517], ["Er", 0.5117, 0.8314, 0.6414], ["N", 0.1616, 0.5473, 0.912], ["N", 0.0479, 0.6077, 0.6672], ["Er", 0.039, 0.6315, 0.9357], ["O", 0.9471, 0.0784, 0.7591], ["O", 0.6869, 0.9944, 0.8564], ["Er", 0.1698, 0.7682, 0.8174], ["N", 0.2811, 0.7619, 0.9656], ["Er", 0.4156, 0.2877, 0.9449], ["Er", 0.5254, 0.3567, 0.8039], ["Er", 0.8304, 0.6853, 0.8228], ["O", 0.8276, 0.4986, 0.9102], ["O", 0.9491, 0.3353, 0.8505], ["N", 0.6099, 0.0781, 0.9593], ["Ba", 0.5259, 0.0972, 0.862], ["N", 0.6964, 0.9065, 0.6713], ["O", 0.8715, 0.6799, 0.6156], ["Ba", 0.5408, 0.7962, 0.8186], ["O", 0.684, 0.7136, 0.8517], ["O", 0.7101, 0.7235, 0.7876], ["O", 0.8963, 0.7088, 0.9601], ["N", 0.1828, 0.4798, 0.7303], ["O", 0.5302, 0.8222, 0.7279], ["O", 0.0598, 0.8986, 0.8169], ["N", 0.4518, 0.8407, 0.9043], ["Er", 0.0695, 0.9293, 0.9513], ["Er", 0.7689, 0.5895, 0.7567], ["Ba", 0.5413, 0.4515, 0.8736], ["O", 0.529, 0.4773, 0.7128], ["N", 0.6262, 0.3483, 0.7647], ["Er", 0.1882, 0.8307, 0.6462], ["O", 0.303, 0.84, 0.7777], ["Ba", 0.8433, 0.1725, 0.6391], ["O", 0.6371, 0.0078, 0.7816], ["O", 0.9808, 0.0632, 0.962], ["O", 0.971, 0.4421, 0.6165], ["O", 0.3627, 0.3645, 0.8341], ["Er", 0.6246, 0.7001, 0.6998], ["Er", 0.28, 0.0554, 0.6999], ["O", 0.8397, 0.9524, 0.9031], ["Er", 0.838, 0.8301, 0.6423], ["Er", 0.7246, 0.296, 0.9353], ["O", 0.1078, 0.3805, 0.7973], ["Er", 0.9813, 0.4075, 0.7045], ["N", 0.0845, 0.3162, 0.6736], ["Er", 0.2264, 0.117, 0.8259], ["N", 0.1526, 0.8547, 0.9177], ["O", 0.085, 0.1594, 0.8548], ["Er", 0.7382, 0.9005, 0.7599], ["O", 0.3974, 0.5883, 0.6677], ["O", 0.641, 0.7686, 0.6154], ["Ba", 0.8602, 0.3509, 0.7947], ["O", 0.2099, 0.1851, 0.7224], ["Er", 0.4921, 0.0745, 0.7717], ["O", 0.4025, 0.9462, 0.6678], ["Er", 0.9611, 0.721, 0.6986], ["O", 0.2182, 0.3488, 0.6165], ["N", 0.5823, 0.0304, 0.6165], ["O", 0.513, 0.2211, 0.9128], ["Er", 0.5093, 0.1602, 0.6426], ["O", 0.6417, 0.354, 0.6156], ["Ba", 0.5038, 0.4841, 0.6361], ["O", 0.5512, 0.6154, 0.9101], ["O", 0.8469, 0.5099, 0.7201], ["O", 0.2477, 0.1858, 0.7848], ["O", 0.1713, 0.8252, 0.721], ["N", 0.7138, 0.4467, 0.8352], ["Er", 0.1432, 0.2785, 0.7627], ["N", 0.4329, 0.4854, 0.9617], ["Er", 0.6352, 0.8145, 0.8862], ["Er", 0.7689, 0.0078, 0.9437], ["Er", 0.8365, 0.5003, 0.6439], ["O", 0.4779, 0.1008, 0.724], ["O", 0.0062, 0.6743, 0.8518], ["Er", 0.2509, 0.7371, 0.8811], ["O", 0.2694, 0.6451, 0.8399], ["Er", 0.1703, 0.1394, 0.6405], ["N", 0.279, 0.3997, 0.9574], ["O", 0.6951, 0.2925, 0.6692], ["O", 0.9611, 0.0263, 0.6163], ["O", 0.4463, 0.1409, 0.8128], ["N", 0.2429, 0.0104, 0.6115], ["Er", 0.0737, 0.3547, 0.9367], ["O", 0.6352, 0.3922, 0.9626], ["N", 0.0721, 0.926, 0.6681], ["O", 0.9576, 0.4344, 0.9616], ["Ba", 0.0816, 0.9271, 0.7634], ["Er", 0.3943, 0.9589, 0.9363], ["Er", 0.6708, 0.6197, 0.9465], ["O", 0.2885, 0.0886, 0.9635], ["Er", 0.3912, 0.6528, 0.9371], ["O", 0.8656, 0.2195, 0.9151], ["Er", 0.8794, 0.4721, 0.8674], ["Ba", 0.0299, 0.8977, 0.8764], ["Er", 0.2854, 0.7205, 0.7378], ["Er", 0.1707, 0.5014, 0.6449], ["Ba", 0.9493, 0.067, 0.7046]]}, "structure_after_r2scan": {"lattice_angstrom": [[9.567, 5.524, 0.0], [-9.567, 5.524, 0.0], [0.0, 0.0, 48.544]], "sites_fractional": [["Ga", 0.9943, 0.4929, 0.5803], ["Ga", 0.1763, 0.8549, 0.5799], ["Ga", 0.9937, 1.0, 0.5798], ["Ga", 0.1722, 0.3306, 0.5809], ["Ga", 0.3262, 0.676, 0.5809], ["Ga", 0.3203, 0.1384, 0.5796], ["Ga", 0.4968, 0.4983, 0.5704], ["Ga", 0.6584, 0.8225, 0.5797], ["Ga", 0.5136, 0.0027, 0.5817], ["Ga", 0.6623, 0.3349, 0.5795], ["Ga", 0.8401, 0.6666, 0.5787], ["Ga", 0.8277, 0.1634, 0.5707], ["N", 0.1576, 0.6694, 0.5672], ["N", 0.3482, 0.9974, 0.5627], ["N", 0.165, 0.1625, 0.5659], ["N", 0.3305, 0.5056, 0.5662], ["N", 0.498, 0.829, 0.5656], ["N", 0.4877, 0.3236, 0.5661], ["N", 0.6697, 0.6624, 0.5643], ["N", 0.8244, 0.9926, 0.5649], ["N", 0.6673, 0.1742, 0.5637], ["N", 0.8315, 0.4968, 0.5653], ["N", 0.0009, 0.8384, 0.5654], ["N", 0.0039, 0.3297, 0.5656], ["Ga", 0.1653, 0.6681, 0.5261], ["Ga", 0.3354, 0.9992, 0.5241], ["Ga", 0.1667, 0.1661, 0.5255], ["Ga", 0.3306, 0.5015, 0.5246], ["Ga", 0.4992, 0.8333, 0.5256], ["Ga", 0.498, 0.3291, 0.5245], ["Ga", 0.6695, 0.6684, 0.524], ["Ga", 0.8325, 0.997, 0.5242], ["Ga", 0.6637, 0.1668, 0.5239], ["Ga", 0.8333, 0.4995, 0.5252], ["Ga", 0.001, 0.8343, 0.5252], ["Ga", 0.0024, 0.3349, 0.5246], ["N", 0.0, 0.5, 0.5113], ["N", 0.1667, 0.8333, 0.5113], ["N", 0.0, 0.0, 0.5113], ["N", 0.1667, 0.3333, 0.5113], ["N", 0.3333, 0.6667, 0.5113], ["N", 0.3333, 0.1667, 0.5113], ["N", 0.5, 0.5, 0.5113], ["N", 0.6667, 0.8333, 0.5113], ["N", 0.5, 0.0, 0.5113], ["N", 0.6667, 0.3333, 0.5113], ["N", 0.8333, 0.6667, 0.5113], ["N", 0.8333, 0.1667, 0.5113], ["Ga", 0.0, 0.5, 0.471], ["Ga", 0.1667, 0.8333, 0.471], ["Ga", 0.0, 0.0, 0.471], ["Ga", 0.1667, 0.3333, 0.471], ["Ga", 0.3333, 0.6667, 0.471], ["Ga", 0.3333, 0.1667, 0.471], ["Ga", 0.5, 0.5, 0.471], ["Ga", 0.6667, 0.8333, 0.471], ["Ga", 0.5, 0.0, 0.471], ["Ga", 0.6667, 0.3333, 0.471], ["Ga", 0.8333, 0.6667, 0.471], ["Ga", 0.8333, 0.1667, 0.471], ["N", 0.1667, 0.6667, 0.4578], ["N", 0.3333, 1.0, 0.4578], ["N", 0.1667, 0.1667, 0.4578], ["N", 0.3333, 0.5, 0.4578], ["N", 0.5, 0.8333, 0.4578], ["N", 0.5, 0.3333, 0.4578], ["N", 0.6667, 0.6667, 0.4578], ["N", 0.8333, 1.0, 0.4578], ["N", 0.6667, 0.1667, 0.4578], ["N", 0.8333, 0.5, 0.4578], ["N", 0.0, 0.8333, 0.4578], ["N", 1.0, 0.3333, 0.4578], ["Ga", 0.1667, 0.6667, 0.4175], ["Ga", 0.3333, 1.0, 0.4175], ["Ga", 0.1667, 0.1667, 0.4175], ["Ga", 0.3333, 0.5, 0.4175], ["Ga", 0.5, 0.8333, 0.4175], ["Ga", 0.5, 0.3333, 0.4175], ["Ga", 0.6667, 0.6667, 0.4175], ["Ga", 0.8333, 1.0, 0.4175], ["Ga", 0.6667, 0.1667, 0.4175], ["Ga", 0.8333, 0.5, 0.4175], ["Ga", 0.0, 0.8333, 0.4175], ["Ga", 1.0, 0.3333, 0.4175], ["N", 0.0, 0.5, 0.4043], ["N", 0.1667, 0.8333, 0.4043], ["N", 0.0, 0.0, 0.4043], ["N", 0.1667, 0.3333, 0.4043], ["N", 0.3333, 0.6667, 0.4043], ["N", 0.3333, 0.1667, 0.4043], ["N", 0.5, 0.5, 0.4043], ["N", 0.6667, 0.8333, 0.4043], ["N", 0.5, 0.0, 0.4043], ["N", 0.6667, 0.3333, 0.4043], ["N", 0.8333, 0.6667, 0.4043], ["N", 0.8333, 0.1667, 0.4043], ["Ga", 0.0, 0.5, 0.364], ["Ga", 0.1667, 0.8333, 0.364], ["Ga", 0.0, 0.0, 0.364], ["Ga", 0.1667, 0.3333, 0.364], ["Ga", 0.3333, 0.6667, 0.364], ["Ga", 0.3333, 0.1667, 0.364], ["Ga", 0.5, 0.5, 0.364], ["Ga", 0.6667, 0.8333, 0.364], ["Ga", 0.5, 0.0, 0.364], ["Ga", 0.6667, 0.3333, 0.364], ["Ga", 0.8333, 0.6667, 0.364], ["Ga", 0.8333, 0.1667, 0.364], ["N", 0.1667, 0.6667, 0.3508], ["N", 0.3333, 1.0, 0.3508], ["N", 0.1667, 0.1667, 0.3508], ["N", 0.3333, 0.5, 0.3508], ["N", 0.5, 0.8333, 0.3508], ["N", 0.5, 0.3333, 0.3508], ["N", 0.6667, 0.6667, 0.3508], ["N", 0.8333, 1.0, 0.3508], ["N", 0.6667, 0.1667, 0.3508], ["N", 0.8333, 0.5, 0.3508], ["N", 0.0, 0.8333, 0.3508], ["N", 1.0, 0.3333, 0.3508], ["H", 0.3333, 1.0, 0.3298], ["H", 0.1667, 0.1667, 0.3298], ["H", 0.3333, 0.5, 0.3298], ["H", 0.5, 0.8333, 0.3298], ["H", 0.6667, 0.6667, 0.3298], ["H", 0.6667, 0.1667, 0.3298], ["H", 0.8333, 0.5, 0.3298], ["H", 0.0, 0.8333, 0.3298], ["H", 1.0, 0.3333, 0.3298], ["Ga", 0.9966, 0.4896, 0.9994], ["Ga", 0.1923, 0.8217, 0.9916], ["Ga", 0.9916, 0.0135, 0.0014], ["Ga", 0.1812, 0.3408, 0.998], ["Ga", 0.3372, 0.6806, 0.9993], ["Ga", 0.3254, 0.1463, 0.002], ["Ga", 0.4885, 0.4953, 0.0009], ["Ga", 0.6592, 0.823, 0.997], ["Ga", 0.5243, 0.009, 0.9979], ["Ga", 0.6609, 0.344, 0.0005], ["Ga", 0.8536, 0.6795, 0.9994], ["Ga", 0.8142, 0.1636, 0.0], ["N", 0.1594, 0.6561, 0.0131], ["N", 0.3464, 0.992, 0.0123], ["N", 0.1699, 0.1708, 0.0128], ["N", 0.3324, 0.5092, 0.0139], ["N", 0.5079, 0.8381, 0.0138], ["N", 0.4879, 0.3267, 0.0132], ["N", 0.6684, 0.6582, 0.0108], ["N", 0.8192, 0.9999, 0.0126], ["N", 0.6676, 0.1839, 0.0152], ["N", 0.8367, 0.5042, 0.012], ["N", 0.9991, 0.8502, 0.0126], ["N", 0.9996, 0.323, 0.0107], ["Ga", 0.1654, 0.6667, 0.0529], ["Ga", 0.3344, 0.9961, 0.0525], ["Ga", 0.1671, 0.1675, 0.0535], ["Ga", 0.3326, 0.5018, 0.0536], ["Ga", 0.5014, 0.8343, 0.0532], ["Ga", 0.4983, 0.3322, 0.0536], ["Ga", 0.668, 0.6664, 0.0524], ["Ga", 0.8306, 0.999, 0.0532], ["Ga", 0.6658, 0.1678, 0.0543], ["Ga", 0.8342, 0.5011, 0.0531], ["Ga", 0.0018, 0.836, 0.0522], ["Ga", 0.0003, 0.3318, 0.0526], ["N", 0.0, 0.5, 0.0667], ["N", 0.1667, 0.8333, 0.0667], ["N", 0.0, 0.0, 0.0667], ["N", 0.1667, 0.3333, 0.0667], ["N", 0.3333, 0.6667, 0.0667], ["N", 0.3333, 0.1667, 0.0667], ["N", 0.5, 0.5, 0.0667], ["N", 0.6667, 0.8333, 0.0667], ["N", 0.5, 0.0, 0.0667], ["N", 0.6667, 0.3333, 0.0667], ["N", 0.8333, 0.6667, 0.0667], ["N", 0.8333, 0.1667, 0.0667], ["Ga", 0.0, 0.5, 0.107], ["Ga", 0.1667, 0.8333, 0.107], ["Ga", 0.0, 0.0, 0.107], ["Ga", 0.1667, 0.3333, 0.107], ["Ga", 0.3333, 0.6667, 0.107], ["Ga", 0.3333, 0.1667, 0.107], ["Ga", 0.5, 0.5, 0.107], ["Ga", 0.6667, 0.8333, 0.107], ["Ga", 0.5, 0.0, 0.107], ["Ga", 0.6667, 0.3333, 0.107], ["Ga", 0.8333, 0.6667, 0.107], ["Ga", 0.8333, 0.1667, 0.107], ["N", 0.1667, 0.6667, 0.1202], ["N", 0.3333, 1.0, 0.1202], ["N", 0.1667, 0.1667, 0.1202], ["N", 0.3333, 0.5, 0.1202], ["N", 0.5, 0.8333, 0.1202], ["N", 0.5, 0.3333, 0.1202], ["N", 0.6667, 0.6667, 0.1202], ["N", 0.8333, 1.0, 0.1202], ["N", 0.6667, 0.1667, 0.1202], ["N", 0.8333, 0.5, 0.1202], ["N", 0.0, 0.8333, 0.1202], ["N", 1.0, 0.3333, 0.1202], ["Ga", 0.1667, 0.6667, 0.1605], ["Ga", 0.3333, 1.0, 0.1605], ["Ga", 0.1667, 0.1667, 0.1605], ["Ga", 0.3333, 0.5, 0.1605], ["Ga", 0.5, 0.8333, 0.1605], ["Ga", 0.5, 0.3333, 0.1605], ["Ga", 0.6667, 0.6667, 0.1605], ["Ga", 0.8333, 1.0, 0.1605], ["Ga", 0.6667, 0.1667, 0.1605], ["Ga", 0.8333, 0.5, 0.1605], ["Ga", 0.0, 0.8333, 0.1605], ["Ga", 1.0, 0.3333, 0.1605], ["N", 0.0, 0.5, 0.1737], ["N", 0.1667, 0.8333, 0.1737], ["N", 0.0, 0.0, 0.1737], ["N", 0.1667, 0.3333, 0.1737], ["N", 0.3333, 0.6667, 0.1737], ["N", 0.3333, 0.1667, 0.1737], ["N", 0.5, 0.5, 0.1737], ["N", 0.6667, 0.8333, 0.1737], ["N", 0.5, 0.0, 0.1737], ["N", 0.6667, 0.3333, 0.1737], ["N", 0.8333, 0.6667, 0.1737], ["N", 0.8333, 0.1667, 0.1737], ["Ga", 0.0, 0.5, 0.214], ["Ga", 0.1667, 0.8333, 0.214], ["Ga", 0.0, 0.0, 0.214], ["Ga", 0.1667, 0.3333, 0.214], ["Ga", 0.3333, 0.6667, 0.214], ["Ga", 0.3333, 0.1667, 0.214], ["Ga", 0.5, 0.5, 0.214], ["Ga", 0.6667, 0.8333, 0.214], ["Ga", 0.5, 0.0, 0.214], ["Ga", 0.6667, 0.3333, 0.214], ["Ga", 0.8333, 0.6667, 0.214], ["Ga", 0.8333, 0.1667, 0.214], ["N", 0.1667, 0.6667, 0.2272], ["N", 0.3333, 1.0, 0.2272], ["N", 0.1667, 0.1667, 0.2272], ["N", 0.3333, 0.5, 0.2272], ["N", 0.5, 0.8333, 0.2272], ["N", 0.5, 0.3333, 0.2272], ["N", 0.6667, 0.6667, 0.2272], ["N", 0.8333, 1.0, 0.2272], ["N", 0.6667, 0.1667, 0.2272], ["N", 0.8333, 0.5, 0.2272], ["N", 0.0, 0.8333, 0.2272], ["N", 1.0, 0.3333, 0.2272], ["H", 0.3333, 1.0, 0.2482], ["H", 0.1667, 0.1667, 0.2482], ["H", 0.3333, 0.5, 0.2482], ["H", 0.5, 0.8333, 0.2482], ["H", 0.6667, 0.6667, 0.2482], ["H", 0.6667, 0.1667, 0.2482], ["H", 0.8333, 0.5, 0.2482], ["H", 0.0, 0.8333, 0.2482], ["H", 1.0, 0.3333, 0.2482], ["Er", 0.6155, 0.341, 0.7154], ["Er", 0.1676, 0.3965, 0.8363], ["O", 0.3028, 0.7, 0.6187], ["O", 0.794, 0.1844, 0.7128], ["N", 0.6487, 0.7944, 0.9581], ["N", 0.3654, 0.207, 0.6644], ["O", 0.9377, 0.6372, 0.7878], ["O", 0.7634, 0.6435, 0.6697], ["Er", 0.2783, 0.4037, 0.7009], ["Er", 0.5948, 0.008, 0.7018], ["N", 0.8111, 0.779, 0.7285], ["Er", 0.8951, 0.1366, 0.873], ["O", 0.2745, 0.904, 0.8519], ["Er", 0.512, 0.8273, 0.642], ["N", 0.1663, 0.5457, 0.9123], ["N", 0.0459, 0.6096, 0.6678], ["Er", 0.0306, 0.623, 0.9341], ["O", 0.9415, 0.0716, 0.7588], ["O", 0.6908, 0.992, 0.8569], ["Er", 0.1632, 0.7606, 0.8185], ["N", 0.3296, 0.7583, 0.9644], ["Er", 0.4274, 0.2847, 0.9425], ["Er", 0.5204, 0.3492, 0.8028], ["Er", 0.8292, 0.681, 0.8225], ["O", 0.8384, 0.4893, 0.9091], ["O", 0.9462, 0.3306, 0.8506], ["N", 0.6482, 0.0845, 0.9627], ["Ba", 0.5216, 0.0853, 0.8624], ["N", 0.6944, 0.9, 0.6721], ["O", 0.861, 0.6728, 0.6162], ["Ba", 0.5392, 0.7887, 0.8181], ["O", 0.6817, 0.7087, 0.8513], ["O", 0.7191, 0.7296, 0.7877], ["O", 0.8939, 0.704, 0.9589], ["N", 0.1748, 0.4825, 0.7312], ["O", 0.5261, 0.8214, 0.7282], ["O", 0.0603, 0.8968, 0.8179], ["N", 0.4551, 0.833, 0.9032], ["Er", 0.0887, 0.9249, 0.9515], ["Er", 0.7771, 0.5924, 0.7571], ["Ba", 0.5344, 0.4519, 0.8712], ["O", 0.5186, 0.4721, 0.7066], ["N", 0.6242, 0.3627, 0.7635], ["Er", 0.1973, 0.8285, 0.6485], ["O", 0.2985, 0.8348, 0.7773], ["Ba", 0.853, 0.1714, 0.6403], ["O", 0.6274, 0.9971, 0.7818], ["O", 0.9844, 0.0466, 0.9625], ["O", 0.9682, 0.4423, 0.6172], ["O", 0.3566, 0.3621, 0.8312], ["Er", 0.6301, 0.7019, 0.7003], ["Er", 0.2795, 0.0616, 0.7], ["O", 0.8424, 0.9501, 0.9016], ["Er", 0.8316, 0.8231, 0.6421], ["Er", 0.7337, 0.2884, 0.9353], ["O", 0.0933, 0.3626, 0.7968], ["Er", 0.9715, 0.4067, 0.7045], ["N", 0.0762, 0.3256, 0.676], ["Er", 0.2214, 0.117, 0.8246], ["N", 0.1681, 0.8454, 0.9176], ["O", 0.0872, 0.1604, 0.8544], ["Er", 0.7356, 0.8945, 0.7594], ["O", 0.3774, 0.5844, 0.6678], ["O", 0.6398, 0.7665, 0.6162], ["Ba", 0.8508, 0.3413, 0.7937], ["O", 0.2084, 0.1918, 0.7215], ["Er", 0.478, 0.0538, 0.7715], ["O", 0.4109, 0.9416, 0.6687], ["Er", 0.9605, 0.7199, 0.6979], ["O", 0.2026, 0.3373, 0.6183], ["N", 0.585, 0.0267, 0.6174], ["O", 0.5279, 0.207, 0.9138], ["Er", 0.5204, 0.1593, 0.6439], ["O", 0.6397, 0.3479, 0.6166], ["Ba", 0.5006, 0.4679, 0.6446], ["O", 0.566, 0.616, 0.9098], ["O", 0.843, 0.5119, 0.7204], ["O", 0.233, 0.1776, 0.7842], ["O", 0.1682, 0.8252, 0.721], ["N", 0.7062, 0.4397, 0.8343], ["Er", 0.1323, 0.269, 0.7621], ["N", 0.4357, 0.4755, 0.9615], ["Er", 0.6404, 0.813, 0.8856], ["Er", 0.7903, 0.0035, 0.9429], ["Er", 0.8385, 0.5011, 0.6439], ["O", 0.4756, 0.1006, 0.7244], ["O", 0.9943, 0.6664, 0.851], ["Er", 0.252, 0.7282, 0.882], ["O", 0.2538, 0.6313, 0.8397], ["Er", 0.1718, 0.1173, 0.6392], ["N", 0.2836, 0.4014, 0.9566], ["O", 0.6986, 0.3011, 0.67], ["O", 0.9602, 0.016, 0.617], ["O", 0.4389, 0.1343, 0.8108], ["N", 0.2373, 0.9954, 0.6118], ["Er", 0.0817, 0.3583, 0.936], ["O", 0.6368, 0.3796, 0.9622], ["N", 0.0764, 0.9253, 0.6687], ["O", 0.9643, 0.435, 0.9605], ["Ba", 0.0761, 0.9218, 0.7635], ["Er", 0.4021, 0.9405, 0.9366], ["Er", 0.6697, 0.6186, 0.9472], ["O", 0.3039, 0.0984, 0.9626], ["Er", 0.3965, 0.6428, 0.9365], ["O", 0.877, 0.2154, 0.9151], ["Er", 0.8717, 0.4641, 0.8657], ["Ba", 0.0365, 0.895, 0.8766], ["Er", 0.2805, 0.7219, 0.737], ["Er", 0.1684, 0.5, 0.6456], ["Ba", 0.947, 0.0658, 0.7036]]}, "definitions": "The barrier for holes is the channel's valence edge less the insulator's, and that for electrons is the insulator's conduction edge less the channel's. By our own rule, the glass's valence edge passes over one filled level for every 20 anions, which in oxides usually puts it 0.2 to 0.7 eV under the highest, and with nitrogen can put it further. Its conduction edge passes over up to as many empty levels that are spread over fewer than ten atoms.", "run_times": ["r²SCAN and HSE06 on the channel's crystal in our DFT code (4 atoms): 11 s on 16 vCPUs (Intel Xeon).", "melt, quench and vibrations of the glass with PET-MAD, 6 runs (100 atoms): 1,430 to 2,429 s each on 4 vCPUs (AMD EPYC).", "r²SCAN relaxation of the glass in our DFT code, 6 runs (100 atoms): 231 to 863 s each on 16 vCPUs (Intel Xeon).", "levels of the glass in our DFT code, once with HSE06 and twice with dielectric-dependent PBE0, 6 runs (100 atoms): 412 to 909 s each on 16 vCPUs (Intel Xeon).", "melt and quench of the insulator on the channel with PET-MAD, 10 runs (278 atoms): 721 to 1,579 s each on 16 vCPUs (AMD EPYC, Intel Xeon).", "r²SCAN relaxation of the stack in our DFT code, 10 runs (368 atoms): 763 to 2,109 s each on 16 vCPUs (Intel Xeon)."]}